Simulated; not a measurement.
{"material": "amorphous ZrSiO₄", "defect": "La in place of Zr", "method": "These results are calculated by density functional theory, in the hybrid HSE06 unless a key names another functional. The film is modelled by 6 periodic cells, with no surface, which were chosen from 8 for a low energy, a wide gap and few dangling bonds. First the learned potential PET-MAD-S 1.6 quenched them from the melt at about 70 K/ps, with springs to keep hot anions from pairing. r²SCAN then aged each by keeping whichever of over 100 local disturbances lowered it, and r²SCAN+rVV10 relaxed it to zero stress. Plain r²SCAN then relaxed its atoms once more. Each site is a random Zr atom of a cell. The film only relaxes about the defect, and isn't melted or annealed with it, so an impurity that was there during growth may be bonded otherwise. Our plane-wave PAW DFT code relaxed each charge at fixed volume and spin, first in r²SCAN (500 eV) from distorted starts and from the neighbouring charges' structures, and then in HSE06 (450 eV) from the best of those, at Γ. Spin–orbit coupling and zero-point motion are left out. Charged cells have Kumagai and Oba's correction, and vertical levels that of Gake et al., both in our own code, with the film's dielectric constants from perturbation theory in r²SCAN, at Γ in one to three of its cells.", "known_error": "In our tests, mostly on vacancies, H and main-group guests in oxides and nitrides, a site's thermodynamic level in HSE06 moved by 0.05 eV in VASP at the same structures (root mean square), by 0.2 in a cell four times as large, and by 0.2 with 60% more starts, which moved a mean of six sites by 0.1. Most hardly moved, and a few by 1 eV or more. Those starts moved HSE06's vertical levels by 0.4 eV, and formation energies in both HSE06 and r²SCAN by 0.2, apart from two sites in Si₃N₄. Where we compared them, HSE06's gaps of such cells lay from about 1.5 eV under measured ones (SiO₂ and AlN) to about 1 over (Nb₂O₅), so whether a level near an edge is in a real film's gap isn't settled.", "check_against_measurements": "In HSE06, eleven vertical levels in amorphous oxides were 0.9 eV from measured absorption, photoemission and detrapping energies (root mean square), which misses our bar of 0.6, though an absorption also has the attraction that these leave out. The error in a change was 1.2 eV, against 2.1 for predicting none. HSE06's thermodynamic levels in two silicate glasses failed against redox potentials in melts: under 80% of pairs were in order, and changes were worse than predicting none. A melt compensates each charge and these cells don't, and the errors follow the defect's charge, by about 1 eV for each unit.", "definitions": "A level is the Fermi level at which two relaxed charges are equal in energy, whatever barrier lies between them. A vertical level keeps the atoms of its first charge, and has no attraction between electron and hole. Each method's edges are its own highest filled and lowest empty levels of the same cell with nothing added. They can be tail states, and they and the film's own traps can lie on the miscoordinated atoms that a fast quench leaves. U is the level at which a charge gains an electron less that at which it loses one. It is given only at sites where every carrier is on or beside the defect, and the spin on the La changes in both steps with no bond between anions made or broken, so its mean needn't be the difference of the mean levels. A carrier counts as spread if under about half of it lies in a sphere of 15 atoms' volume. So small a cell can't hold a shallow, hydrogen-like state. A state with no unpaired electron is spin-restricted. Each method has its own state of each charge, which is the lowest that it found, except that one with a spread carrier has to be 0.7 eV lower to count, and one with a carrier trapped elsewhere 0.5 eV. Charges that weren't tried can be lower, as the film itself can trap further carriers. A bond is any contact within 0.45 Å of the covalent radii's sum that no third atom bridges at over 80°. Formation energies have the Fermi level at the method's own valence edge, and exchange atoms with double hcp La and ω-Zr. They leave out what the glass itself gained, where undoing the defect shows a gain. If the La held all the change, its formal valence would be the charge plus 4. An atom's spin or share is that in its Voronoi cell.", "charges_tried": ["0", "−1"], "site": "3 of 6", "place_angstrom": [9.36, 5.58, 7.84], "bonds_of_the_Zr_that_was_there_in_r2scan": "O at 1.92, O at 1.99, O at 2.00, O at 2.12, O at 2.34, O at 2.41 Å", "the_host_cells_atoms_by_number_of_bonds_in_r2scan": {"O": {"2": 35, "3": 36, "4": 1}, "Si": {"4": 18}, "Zr": {"5": 2, "6": 12, "7": 4}}, "structure_before_relaxing_made_from_the_r2scan_host": {"lattice_angstrom": [[10.848, -0.002, -0.094], [0.002, 11.508, -0.171], [-0.094, -0.176, 11.243]], "positions_angstrom": {"O1": [0.78, 3.13, 5.16], "O2": [8.02, 4.83, 6.69], "O3": [3.99, 6.51, 6.01], "O4": [7.89, 0.67, 5.81], "O5": [2.69, 11.34, 8.39], "O6": [3.62, 6.67, 0.74], "O7": [9.21, 7.22, 9.17], "O8": [5.0, 9.96, 8.96], "O9": [8.06, 8.43, 2.76], "O10": [6.27, 6.5, 0.48], "O11": [8.39, 2.78, 8.98], "O12": [2.01, 3.77, 9.98], "O13": [9.93, 1.72, 6.6], "O14": [1.41, 6.09, 8.55], "O15": [4.26, 0.64, 5.85], "O16": [6.31, 8.15, 7.55], "O17": [3.59, 4.4, 3.79], "O18": [5.92, 10.49, 6.37], "O19": [2.33, 8.51, 7.72], "O20": [8.98, 3.4, 0.19], "O21": [10.34, 4.21, 2.33], "O22": [10.35, 4.62, 9.74], "O23": [9.97, 0.84, 4.06], "O24": [1.38, 7.99, 1.55], "O25": [10.65, 4.18, 7.25], "O26": [-0.04, 9.41, 8.21], "O27": [10.43, 7.43, 3.07], "O28": [1.72, 0.41, 10.93], "O29": [10.73, 1.99, 9.95], "O30": [5.35, 2.07, 4.16], "O31": [4.7, 7.31, 9.29], "O32": [9.02, 5.8, 1.0], "O33": [6.46, 0.85, 8.43], "O34": [1.26, 10.71, 3.89], "O35": [2.81, 1.86, 3.83], "O36": [6.04, 3.16, 10.44], "O37": [8.55, 5.71, 4.28], "O38": [10.49, 9.04, 5.04], "O39": [7.59, 8.79, 5.36], "O40": [4.85, 2.76, 1.59], "O41": [5.09, 6.25, 2.82], "O42": [9.86, 6.91, 6.44], "O43": [4.05, 2.05, 8.38], "O44": [5.1, 8.67, 1.5], "O45": [7.59, 5.12, 9.41], "O46": [1.25, 6.22, -0.11], "O47": [9.02, -0.09, 9.77], "O48": [3.81, 4.74, 8.21], "O49": [2.45, 8.43, 10.49], "O50": [1.62, 5.68, 3.09], "O51": [8.16, 10.02, 7.68], "O52": [7.44, 3.96, 2.23], "O53": [3.29, 8.52, 3.32], "O54": [0.8, 0.64, 2.0], "O55": [7.84, 10.41, 0.95], "O56": [4.06, 1.56, -0.35], "O57": [8.59, 3.05, 4.76], "O58": [6.32, 4.44, 4.81], "O59": [9.15, 1.08, 1.29], "O60": [1.45, 2.14, 7.64], "O61": [3.57, 10.86, 1.86], "O62": [10.12, 10.1, 2.32], "O63": [6.59, 1.1, 0.5], "O64": [7.26, 12.07, 2.9], "O65": [7.05, 8.5, 10.0], "O66": [6.07, 3.52, 7.81], "O67": [5.33, 10.14, 3.67], "O68": [1.95, 2.95, 1.56], "O69": [1.73, 7.52, 5.07], "O70": [9.23, 8.39, 0.35], "O71": [3.9, 3.2, 6.08], "O72": [0.03, 9.95, 10.64], "Si73": [4.3, 9.6, 2.57], "Si74": [7.0, 9.33, 6.71], "Si75": [9.64, 3.15, 10.04], "Si76": [2.3, 7.48, 0.33], "Si77": [6.91, 3.65, 9.17], "Si78": [5.07, 7.05, 1.38], "Si79": [0.38, 2.84, 6.69], "Si80": [5.72, 8.52, 9.04], "Si81": [8.79, 9.31, 1.65], "Si82": [0.07, 11.42, 3.08], "Si83": [4.45, 3.42, 7.59], "Si84": [8.87, 4.24, 1.58], "Si85": [7.67, 0.48, 1.53], "Si86": [1.13, 5.06, 9.76], "Si87": [9.09, 1.59, 5.17], "Si88": [3.94, 2.0, 4.99], "Si89": [7.89, 4.5, 5.12], "Si90": [5.47, 2.21, 0.18], "Zr91": [10.52, 0.35, 11.28], "Zr92": [8.9, 7.65, 4.44], "Zr93": [1.15, 8.77, 3.56], "Zr94": [3.38, 6.45, 4.18], "Zr95": [7.85, 6.7, 10.78], "Zr96": [2.25, 1.83, 9.44], "Zr97": [9.21, 9.27, 9.5], "Zr98": [0.13, 6.18, 1.83], "Zr99": [3.42, 6.66, 7.9], "Zr100": [1.64, 3.61, 3.38], "Zr101": [8.28, 0.62, 8.04], "Zr102": [1.72, 9.8, 9.26], "Zr103": [4.66, 0.03, 7.9], "Zr104": [5.54, 4.06, 3.07], "Zr105": [2.9, 1.21, 1.49], "Zr106": [0.54, 8.17, 6.65], "Zr107": [6.13, 11.68, 4.51], "La108": [9.36, 5.58, 7.84]}}, "gap_in_hse06_ev": 5.61, "gap_in_r2scan_ev": 4.39, "levels": [{"charges": "0/−1", "above_valence_edge_in_hse06_ev": 1.37, "below_conduction_edge_in_hse06_ev": 4.24, "above_valence_edge_in_r2scan_ev": 0.68, "notes_on_hse06": ["Here the spin changes on the atoms beside the La, and hardly on the La itself."]}], "vertical_levels": [{"from_charge": "0", "to_charge": "−1", "above_valence_edge_in_hse06_ev": 3.37, "below_conduction_edge_in_hse06_ev": 2.24}, {"from_charge": "−1", "to_charge": "0", "above_valence_edge_in_hse06_ev": 0.15, "below_conduction_edge_in_hse06_ev": 5.45}], "states_in_hse06": [{"charge": "0", "unpaired_electrons": 1, "carriers": "on or beside the defect", "lowest_of_the_charges_tried_at_fermi_levels": "below 1.37 eV", "formation_energy_in_r2scan_ev": 3.21, "bonds_of_the_added_La": "O at 2.21, O at 2.22, O at 2.29, O at 2.38, O at 2.59, O at 2.61, O at 2.85, O at 3.06 Å", "atoms_with_most_spin": [{"atom": "O2", "spin": 0.67, "from_the_added_atom_angstrom": 2.4, "bonds": "Si at 1.67, La at 2.38 Å"}, {"atom": "O25", "spin": 0.26, "from_the_added_atom_angstrom": 2.2, "bonds": "Si at 1.60, La at 2.21 Å"}], "other_minima": [{"uncorrected_energy_over_this_in_hse06_ev": 0.24, "unpaired_electrons": 1}, {"uncorrected_energy_over_this_in_hse06_ev": 0.36, "unpaired_electrons": 1}], "unpaired_electrons_tried_in_either_method": [1], "starts": {"HSE06": 4, "r²SCAN": 11}, "largest_force_ev_per_angstrom": 0.037, "relaxed_positions_of_atoms_that_moved_over_0.15_angstrom": {"O1": [0.85, 2.96, 5.12], "O2": [8.19, 3.83, 6.69], "O7": [9.24, 7.34, 9.29], "O13": [9.97, 1.52, 6.49], "O23": [9.96, 0.63, 4.03], "O25": [10.5, 3.97, 7.1], "O26": [-0.03, 9.67, 8.17], "O34": [1.36, 10.71, 3.7], "O37": [8.78, 5.66, 4.87], "O38": [10.46, 9.24, 4.76], "O40": [4.97, 2.97, 1.64], "O42": [10.01, 7.38, 6.4], "O52": [7.52, 4.17, 2.35], "O55": [7.69, 10.4, 1.1], "O56": [3.99, 1.64, -0.21], "O57": [8.74, 2.89, 4.45], "O58": [6.49, 4.43, 4.88], "O69": [1.74, 7.71, 5.02], "Si79": [0.37, 2.66, 6.62], "Si87": [9.09, 1.45, 5.08], "Si89": [8.06, 4.23, 5.08], "Zr106": [0.57, 8.64, 6.5], "La108": [9.27, 5.71, 7.67]}}, {"charge": "−1", "unpaired_electrons": 0, "lowest_of_the_charges_tried_at_fermi_levels": "above 1.37 eV", "formation_energy_in_r2scan_ev": 3.9, "correction_included_in_hse06_ev": 0.08, "bonds_of_the_added_La": "O at 2.17, O at 2.26, O at 2.26, O at 2.36, O at 2.58, O at 2.68, O at 2.98 Å", "unpaired_electrons_tried_in_either_method": [0], "starts": {"HSE06": 2, "r²SCAN": 10}, "largest_force_ev_per_angstrom": 0.037, "relaxed_positions_of_atoms_that_moved_over_0.15_angstrom": {"O2": [8.18, 4.15, 6.67], "O5": [2.8, 11.22, 8.51], "O12": [2.02, 3.62, 9.96], "O22": [10.36, 4.56, 9.92], "O25": [11.05, 3.94, 7.56], "O26": [-0.04, 9.57, 8.16], "O34": [1.34, 10.72, 3.74], "O37": [8.63, 5.68, 4.56], "O38": [10.46, 9.22, 4.78], "O42": [10.02, 7.22, 6.3], "O46": [1.36, 6.03, -0.06], "O49": [2.42, 8.29, 10.41], "O57": [8.61, 2.94, 4.48], "O60": [1.44, 1.69, 7.58], "O69": [1.73, 7.7, 4.98], "Si79": [0.46, 2.67, 6.77], "Si86": [1.13, 4.91, 9.76], "Si89": [7.95, 4.32, 5.12], "Zr93": [1.13, 8.79, 3.39], "Zr106": [0.54, 8.54, 6.46], "La108": [9.46, 5.55, 7.71]}}]}